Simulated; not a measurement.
{"formula": "CoPt2O6", "space_group": "P-31m", "property": "magnetic ground state among collinear orders", "method": {"name": "r²SCAN+U (U = 2.3 eV on Co)", "program": "dft", "known_error": "On oxides and halides with a U in our tests, it told rightly whether a magnet has a net moment or is an antiferromagnet in 158 of 184, missed measured ordered moments by 0.3 μB on average, and gave an order to 10 of 11 that really have none. Its competing phases and elements may have used one too. Put on one zero, their energies agreed within 0.13 meV per atom in nine of ten, but about one magnetic run in fifty ended in another state."}, "notes": ["The moments are spins alone, and a site's is that within a sphere whose radius is about 0.4 of its atom's shortest bond.", "The values with spin–orbit coupling rest on a further run, with no atom moved and the spins started along c. All the others leave it out."], "caution": "Some of these results are doubtful; see the notes after them.", "values": {"magnetic_order": "ferromagnetic", "kind_of_order_is_decided_in_this_method": true, "net_moment_μB_per_formula_unit": 5.0, "magnetisation_T": 0.6, "site_moments_μB": {"Co": 2.73, "Pt": 0.23, "O": 0.25}, "spin_polarisation_at_fermi_level_percent": -89, "whole_band_gap_of_the_insulating_spin_eV": 1.93, "with_spin_orbit": {"sizes_of_spin_moments_μB": {"Co": 2.72, "Pt": 0.21, "O": 0.24}, "net_spin_moment_μB_per_formula_unit": 4.84}, "without_it_on_the_same_k_points": {"sizes_of_spin_moments_μB": {"Co": 2.73, "Pt": 0.23, "O": 0.25}, "net_spin_moment_μB_per_formula_unit": 5.0}, "list_of_orders": [{"order": "parallel spins", "energy_meV_per_magnetic_atom": 0}, {"order": "spins opposed in all of the Co–Co pairs at 4.18 Å and none at 5.16 Å", "energy_meV_per_magnetic_atom": 33}, {"order": "spins opposed in all of the Co–Co pairs at 4.18 Å and 2/3 at 5.16 Å", "energy_meV_per_magnetic_atom": 108}, {"order": "spins opposed in none of the Co–Co pairs at 4.18 Å and 2/3 at 5.16 Å", "energy_meV_per_magnetic_atom": 122}]}, "structure": {"cell": {"a": 5.16, "c": 4.184}, "sites": [["Co", "1a", 0, 0, 0], ["Pt", "2d", "1/3", "2/3", 0.5], ["O", "6k", 0.3447, 0, 0.2519]], "relaxed_in": "r²SCAN+U (U = 2.3 eV on Co)", "starting_structure": "a calculated one from the Alexandria database"}, "ground_state": {"method": "r²SCAN+U", "program": "dft", "energy_above_hull_meV_per_atom": 99}, "notes_on_the_results": {"notes": ["By their coarse meshes of k-points, the list's energies can be several meV off.", "The polarisation is averaged over about 0.1 eV, and is negative since it favours the minority spin.", "This is the lowest state found from 11 collinear starts. The list's distances and energies, per Co, are from rougher runs with fewer k-points, on the structure relaxed from parallel spins. With the two compared states relaxed and with the full k-points, the best other state lies 31 meV per Co higher. The list leaves out further states, from +127 up.", "The electrons with a U may settle in several states, and this is the lowest that a search found in this cell.", "It is a half-metal, with its gap in the majority spin. The polarisation's average reaches an edge of that gap, so the polarisation isn't a half-metal's 100% in the other spin, and the crystal may only be near one.", "The crystal comes out as a metal with its U, which suits insulators: a U favours moments, and an order of charges or orbitals that would open a gap can be missed.", "Spin–orbit coupling takes the ground state's density of states at the Fermi level from 0.19 to 0.28 per eV per atom."]}}